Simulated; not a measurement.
{"formula": "BaMn(AsO4)2", "space_group": "C2/m", "property": "refractive index and optical absorption", "method": {"name": "r²SCAN+U by independent particles, moved to HSE06's gap, without excitons, local fields, phonons or spin–orbit coupling", "program": "dft", "known_error": "We have no test on magnets, and in our tests on 54 other crystals with direct gaps over 1.2 eV, it missed the refractive index measured below the gap by 3% on average."}, "notes": ["In a magnet one shift for all transitions is crude, and those within an ion's own shell, which colour many such crystals, are missing.", "The onsets share the error of HSE06's gap. In our tests on 44 magnetic insulators of 3d metals, HSE06 missed the measured gap, mostly an edge of absorption, by 0.7 eV on average, and was usually too wide.", "The remaining notes are on the crystal's structure and ground state.", "In our tests on oxides, the gap in r²SCAN with a U missed measured ones by 0.5 eV on average, and was about as often too wide as too narrow.", "r²SCAN+U can choose the wrong magnetic order, or give one to a crystal that really has none."], "structure": {"cell": {"a": 8.114, "b": 5.345, "c": 7.764, "beta": 94.96}, "sites": [["Ba", "2a", 0, 0, 0], ["Mn", "2c", 0, 0, 0.5], ["As", "4i", 0.3717, 0, 0.6922], ["O", "4i", 0.2302, 0, 0.521], ["O", "4i", 0.3149, 0, 0.8927], ["O", "8j", 0.0029, 0.244, 0.3214]], "relaxed_in": "r²SCAN+U (U = 1.7 eV on Mn)", "starting_structure": "a calculated one from the Alexandria database"}, "values": {"refractive_index_at_long_wavelengths": 1.93, "electronic_permittivity": 3.71, "refractive_index_at_589_nm": 1.99, "refractive_index_at_589_nm_by_polarisation": {"at 25° from a": 1.96, "along b": 1.98, "at 20° from c": 2.01}, "birefringence_at_long_wavelengths": 0.04, "birefringence_at_589_nm": 0.046, "abbe_number": 20, "onset_of_direct_absorption_at_1_per_μm_eV": 4.05, "onset_above_band_gap_eV": 0.48, "onset_of_direct_absorption_at_10_per_μm_eV": 4.16, "direct_absorption_at_589_nm_per_μm": 0, "efficiency_of_an_ideal_solar_cell_0.5_μm_thick_by_direct_absorption_percent": 0.3}, "ground_state": {"method": "r²SCAN+U", "program": "dft", "energy_above_hull_meV_per_atom": 3, "magnetic_order": "antiferromagnetic"}, "notes_on_the_results": {"notes": ["Every transition is moved up by 1.27 eV, which makes the least direct gap 3.61 eV, as in HSE06. The band gap in HSE06 is 3.57 eV, and without phonons nothing is absorbed between the two.", "The transition across r²SCAN+U's least direct gap is forbidden or nearly so: its Kane energy 2|p|²/m is under 0.01 eV. The first transition at that point whose mean Kane energy is 1 eV or more lies 2.82 eV higher.", "Direct absorption that is under 1 per μm, but can still matter in a thick piece, begins at the least direct gap of 3.61 eV.", "Some polarisation reaches 1 per μm at 3.80 eV, and at 4.12 eV all of them do, a spread of 0.32 eV. The first polarisation lies at 38° from a and the last at 39° from a, 67° apart. In between, the strongest absorption falls back to 1.0 per μm, at 3.91 eV.", "Up to 11 eV, the mean ε₂, smoothed, has 5 peaks, of which the lowest in energy and the most prominent are 3.0 at 4.7 eV, 4.1 at 5.2 eV, 3.1 at 6.4 eV and 2.4 at 8.6 eV."]}, "run_times": {"this_property": ["HSE06 single point with band energies (24 atoms, 32 k-points, bands at 5 k-points, spin-polarised): 99 s on 16 vCPUs (AMD EPYC).", "r²SCAN+U single point with independent-particle optics, 2 runs (24 atoms, 120 k-points, spin-polarised): 1.9 min (1 k-point for the optics, 55 empty bands) and 34 min (92 empty bands) on 16 vCPUs (AMD EPYC).", "Together these used 10 vCPU-hours."]}}